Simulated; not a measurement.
{"material": "amorphous Si₅₅Al₄₅ oxynitride with 42% N", "family": "silicate glasses and oxynitrides", "design": {"base": "Si", "second": "Al", "second_percent": 45, "third": null, "third_percent": 0, "fourth": null, "fourth_percent": 0, "nitrogen": 42}, "nominal_atomic_percent": {"Al": 18.24, "N": 24.97, "O": 34.49, "Si": 22.29}, "method": "One cell of this glass, which learned potentials quenched from the melt and DFT then relaxed. One cell's values scatter about the glass's. Springs kept the hot anions from pairing. So fast a quench leaves more disorder than a real glass has, and the composition may really crystallise or unmix. VASP then calculated the cells in r²SCAN+rVV10 at one k-point, without spin. A cell counts as relaxed if no force is over 0.15 eV/Å. A learned potential proposes how the ions follow a strain or a field, and directions in which it slides are pinned. That can leave one cell's modulus a fifth too high. The moduli are Voigt's averages, an upper bound. Neighbours are counted within 1.32 times the cation's usual distance to its three nearest anions, and their means are over the cations. The mean bond length averages each kind of bond's median. The formation energy is from the elements' crystals and molecules, whose runs had their own cutoff and k-meshes, with no correction. The electrons' responses are plain r²SCAN's. The spectrum is of independent electrons on a finer mesh, with the empty bands raised by HSE06's shift. Tauc's line is fitted where α is 30,000 to 200,000 per cm, and no gap is given where it ends well below the cells' lowest transitions. The index is at 633 nm, from ε∞ in a finite field, with that spectrum's dispersion.", "check_against_measurements": {"summary": "Against measurements on dense films and bulk glasses of oxides and oxynitrides, this method's mean error, and its root-mean-square error in a change, were: density 1% low and 5% (45 cases); Young's modulus 18% low and 21% (29 cases); index 1% high and 3% (34 cases); dielectric constant κ 3% low and 37% (76 cases); Tauc gap 13% low and 23% (31 cases, and 1 with no value). Over amorphous materials of all sorts, they were 1% high and 2% for 50 bond lengths, and 1% high and 13% for 53 coordination numbers. No formation energy or thermal conductivity was compared.", "properties": {"density": {"bar": "met", "least_change_taken_as_resolved": "12%"}, "Young's modulus": {"bar": "missed, with an error in a change of 21% (23% among films), against a bar of 11% and 64% for predicting no change", "least_change_taken_as_resolved": "26%"}, "refractive index": {"bar": "missed, with an error in a change of 4.1% among films, against a bar of 3.5% and 19% for predicting no change", "least_change_taken_as_resolved": "7%"}, "dielectric constant κ": {"bar": "missed, with an error in a change of 37% (45% among films), against a bar of 15% and 90% for predicting no change", "least_change_taken_as_resolved": "45%"}, "Tauc gap": {"bar": "missed, with an error in a change of 23%, against a bar of 9% and 39% for predicting no change", "least_change_taken_as_resolved": "26%"}, "mean bond length": {"bar": "missed, with an error in a change of 2.7% among films, against a bar of 2% and 22% for predicting no change", "least_change_taken_as_resolved": "4%"}, "mean coordination number": {"bar": "missed, with an error in a change of 13% (15% among films), against a bar of 10% and 69% for predicting no change", "least_change_taken_as_resolved": "17%"}}}, "atoms_in_the_cell": {"Al": 19, "N": 25, "O": 35, "Si": 22}, "density_g_per_cm3": 2.912, "youngs_modulus_gpa": 180.809, "mean_coordination": 4.098, "mean_bond_length_angstrom": 1.762, "formation_energy_ev_per_atom": -2.19, "static_dielectric_constant": 7.318, "refractive_index": 1.79, "tauc_gap_ev": 5.215, "bulk_modulus_gpa": 123.462, "shear_modulus_gpa": 71.983, "electronic_dielectric_constant": 3.14, "hse06_gap_between_levels_at_gamma_ev": 4.771, "failures": [], "structure_from_the_learned_potential": {"cubic_cell_side_angstrom": 10.532, "positions_angstrom": {"Al": [[8.241, 4.037, 3.812], [1.563, 1.084, 2.803], [7.194, 1.693, 1.213], [9.907, 4.754, 8.484], [0.065, 8.007, 10.052], [4.707, 4.861, 3.968], [7.038, 4.005, 9.619], [0.018, 7.476, 7.199], [1.121, 9.862, 5.793], [5.013, 1.998, 5.36], [7.371, 0.562, 6.453], [3.375, 7.49, 5.558], [2.419, 1.96, 10.107], [7.872, 6.312, 6.257], [6.53, 9.366, 4.647], [2.299, 9.669, 0.786], [0.434, 1.794, 7.702], [0.299, 2.863, 1.885], [2.713, 2.632, 6.993]], "N": [[3.015, 9.321, 5.37], [10.091, 1.175, 2.365], [3.107, 5.883, 4.328], [0.361, 9.405, 0.892], [8.033, 0.001, 1.377], [10.29, 8.619, 5.819], [1.015, 0.086, 7.449], [3.742, 6.357, 8.952], [5.885, 10.122, 3.121], [1.388, 8.145, 8.724], [1.908, 6.721, 6.594], [7.633, 2.384, 10.168], [5.805, 10.098, 6.11], [10.215, 6.928, 0.991], [1.622, 7.982, 2.95], [9.436, 2.742, 4.451], [3.066, 10.473, 2.307], [8.313, 5.509, 2.607], [7.61, 4.743, 5.393], [9.671, 2.938, 8.278], [8.529, 5.375, 9.88], [7.71, 7.725, 4.808], [8.33, 10.504, 4.726], [3.892, 1.394, 6.608], [6.917, 6.596, 7.867]], "O": [[9.581, 8.683, 3.144], [2.867, 4.254, 6.489], [1.296, 10.438, 4.093], [1.887, 2.485, 8.542], [8.213, 0.711, 7.934], [2.389, 0.13, 9.846], [1.097, 2.339, 6.081], [4.779, 7.094, 6.451], [5.851, 6.097, 3.608], [0.662, 4.729, 5.039], [5.165, 3.813, 5.371], [9.424, 7.779, 8.725], [7.545, 7.957, 10.211], [4.265, 1.587, 3.884], [5.334, 6.952, 0.41], [3.695, 2.999, 0.007], [6.509, 3.88, 7.897], [5.403, 8.454, 8.783], [5.713, 9.569, 0.615], [0.964, 5.544, 8.829], [1.554, 1.932, 1.095], [5.357, 1.693, 1.486], [5.93, 4.207, 0.433], [9.492, 5.969, 7.078], [4.412, 3.887, 2.569], [3.136, 6.041, 1.478], [3.515, 9.524, 7.808], [7.17, 7.983, 2.232], [3.937, 8.087, 3.387], [7.63, 2.348, 2.89], [6.755, 2.138, 5.897], [1.359, 2.782, 3.443], [9.832, 0.849, 10.03], [3.047, 8.234, 0.301], [10.099, 4.18, 1.201]], "Si": [[2.047, 9.754, 8.439], [3.753, 6.805, 0.133], [8.733, 1.747, 9.099], [9.682, 0.172, 0.987], [2.146, 6.569, 8.322], [6.625, 3.77, 6.304], [2.924, 6.856, 2.884], [9.107, 8.86, 4.689], [4.774, 3.352, 1.116], [0.466, 3.133, 4.809], [7.275, 6.739, 3.275], [5.225, 7.042, 7.979], [2.066, 5.312, 5.612], [0.138, 8.115, 2.115], [4.139, 10.261, 6.492], [9.22, 5.535, 1.092], [8.837, 1.354, 3.626], [5.972, 8.277, 10.254], [8.06, 6.888, 9.1], [2.66, 9.292, 3.63], [6.805, 9.503, 1.852], [4.673, 0.659, 2.666]]}}, "structure_relaxed_by_dft": {"cubic_cell_side_angstrom": 10.518, "positions_angstrom": {"Al": [[8.211, 4.013, 3.799], [1.581, 1.095, 2.813], [7.179, 1.687, 1.211], [9.894, 4.745, 8.469], [0.07, 7.996, 10.031], [4.701, 4.842, 3.961], [7.019, 4.002, 9.606], [0.024, 7.457, 7.192], [1.114, 9.856, 5.797], [5.003, 2.003, 5.363], [7.356, 0.554, 6.442], [3.415, 7.491, 5.475], [2.414, 1.961, 10.096], [7.869, 6.302, 6.238], [6.516, 9.338, 4.64], [2.295, 9.658, 0.782], [0.432, 1.799, 7.693], [0.303, 2.857, 1.883], [2.717, 2.641, 7.001]], "N": [[2.998, 9.337, 5.383], [10.092, 1.175, 2.372], [3.087, 5.828, 4.305], [0.365, 9.393, 0.89], [8.031, 0.006, 1.386], [10.282, 8.599, 5.809], [1.003, 0.092, 7.448], [3.742, 6.354, 8.934], [5.871, 10.089, 3.113], [1.387, 8.132, 8.708], [1.915, 6.737, 6.564], [7.6, 2.374, 10.148], [5.797, 10.073, 6.107], [10.195, 6.921, 0.981], [1.621, 7.964, 2.941], [9.423, 2.734, 4.451], [3.062, 10.443, 2.316], [8.309, 5.492, 2.603], [7.596, 4.739, 5.373], [9.647, 2.936, 8.261], [8.512, 5.362, 9.865], [7.698, 7.706, 4.795], [8.31, 10.484, 4.717], [3.913, 1.407, 6.64], [6.914, 6.593, 7.843]], "O": [[9.572, 8.674, 3.143], [2.856, 4.264, 6.504], [1.274, 10.426, 4.087], [1.875, 2.487, 8.54], [8.207, 0.696, 7.922], [2.381, 0.14, 9.84], [1.107, 2.343, 6.075], [4.776, 7.074, 6.42], [5.824, 6.091, 3.582], [0.647, 4.739, 5.045], [5.151, 3.816, 5.373], [9.419, 7.77, 8.707], [7.543, 7.965, 10.175], [4.249, 1.565, 3.898], [5.339, 6.957, 0.404], [3.7, 2.991, 10.513], [6.492, 3.881, 7.89], [5.399, 8.441, 8.752], [5.718, 9.574, 0.599], [0.96, 5.541, 8.792], [1.575, 1.925, 1.112], [5.345, 1.688, 1.49], [5.919, 4.226, 0.438], [9.477, 5.957, 7.075], [4.399, 3.863, 2.571], [3.143, 6.032, 1.471], [3.508, 9.521, 7.818], [7.171, 7.965, 2.22], [3.906, 8.041, 3.497], [7.621, 2.343, 2.879], [6.748, 2.136, 5.888], [1.361, 2.796, 3.446], [9.824, 0.867, 10.024], [3.053, 8.228, 0.31], [10.106, 4.174, 1.175]], "Si": [[2.035, 9.747, 8.434], [3.759, 6.8, 0.124], [8.71, 1.748, 9.083], [9.677, 0.18, 0.99], [2.153, 6.563, 8.289], [6.617, 3.771, 6.295], [2.907, 6.821, 2.888], [9.096, 8.844, 4.688], [4.771, 3.348, 1.113], [0.463, 3.142, 4.811], [7.261, 6.718, 3.263], [5.223, 7.024, 7.952], [2.062, 5.316, 5.612], [0.132, 8.103, 2.107], [4.135, 10.259, 6.504], [9.207, 5.522, 1.084], [8.831, 1.344, 3.622], [5.969, 8.283, 10.223], [8.054, 6.877, 9.079], [2.634, 9.289, 3.649], [6.804, 9.489, 1.845], [4.665, 0.648, 2.671]]}}, "run_times": ["melt and quench on the learned potential PET-MAD-S 1.6 (with VASP's single points, to correct its pressure), 6 runs (99 to 101 atoms): 5,156 to 11,099 s each on 4 vCPUs (AMD EPYC).", "r²SCAN+rVV10 relaxation in VASP, 6 runs (99 to 101 atoms): 136 to 396 s each on 16 vCPUs (AMD EPYC, Intel Xeon).", "r²SCAN response to a field in VASP, 4 runs (99 to 101 atoms): 322 to 1,270 s each on 16 vCPUs (AMD EPYC, Intel Xeon).", "r²SCAN+rVV10 force constants in VASP, 4 runs (99 to 101 atoms): 338 to 612 s each on 16 vCPUs (AMD EPYC, Intel Xeon).", "r²SCAN+rVV10 elastic constants in VASP, 6 runs (99 to 101 atoms): 487 to 951 s each on 16 vCPUs (AMD EPYC, Intel Xeon).", "HSE06 levels in VASP, 4 runs (99 to 101 atoms): 89 to 156 s each on 16 vCPUs (AMD EPYC).", "r²SCAN optical spectrum in VASP, 4 runs (99 to 101 atoms): 279 to 694 s each on 16 vCPUs (AMD EPYC, Intel Xeon)."]}